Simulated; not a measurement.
{"material": "amorphous Ge₀.₇Ta₀.₃O₂.₁₅ on Ge", "family": "amorphous insulators on silicon, germanium and other cubic channels", "design": {"channel": "Ge", "host": "Ge", "guest": "Ta", "share": 0.3, "nitrogen": 0}, "what": "one periodic stack of amorphous Ge₀.₇Ta₀.₃O₂.₁₅ and Ge(001), with two interfaces", "formula": "Ta12Ge116O102", "method": "A stack is periodic, with two abrupt interfaces on Ge(001), and has no native oxide, interlayer, hydrogen or fixed charge. The insulator has just enough extra anions to take the electrons of the faces' cut bonds. The insulator was melted and quenched between the faces by the learned potential PET-MAD, with every mass set to 25 u, under restraints that keep the channel whole, its back bonds free of anions, the anions apart and the film unpolarised. Then r²SCAN relaxed it for up to about eight steps at one k-point, with the channel's inner planes held, and lined up the two sides by the potentials at their atoms. The insulator's edges are medians over 6 cells of the glass alone, which PET-MAD quenched and r²SCAN relaxed. They are from PBE0 with 1/ε∞ of exact exchange, in one snapshot of PET-MAD's zero-point and 300 K vibrations. The channel's edges are HSE06's at r²SCAN's lattice, with the valence edge raised as spin–orbit coupling raises r²SCAN's. The code is our DFT code, but for the channel's lattice and spin–orbit shift and the glass's ε∞, which are VASP's.", "check_against_measurements": {"summary": "This method failed its check, against internal photoemission from one group on 12 channels and photoemission from seven groups on silicon. Between channels, a change in the insulator's conduction edge over the channel's valence edge was 0.68 eV off (root mean square), where 0.5 was allowed and predicting no change gives 0.70. A change of insulator was 0.69 eV off for electrons, against 0.64, and 0.87 for holes, against 0.92. Without silica, both were about twice as far off as predicting no change. Against internal photoemission, the conduction edges of insulators other than silica lay 0.5 eV too low on silicon, on average, and 0.5 eV too high on germanium. Barriers for holes were 0.7 eV too high on average, and Al₂O₃'s and HfO₂'s on silicon 0.9 to 2.3 eV too high. Nine of the alloy channels weren't compared, SiGe among them. The channel's gap, which the barrier for electrons subtracts, is unchecked, as are the density, the permittivity and the bonds.", "properties": {}}, "caveats": ["The potential feels no long-range field, and it sets where the ions near the interface end up, and so the interface's dipole. Melting eight pairs again in r²SCAN moved their mean barriers by up to 0.7 eV, and the standard errors leave that out.", "A stack has a gap if r²SCAN gives it over 0.3 eV at its one k-point. The others are averaged in, and the mean is unsound if they are the majority.", "By our own rule, a cell is partly crystallised if its cations' strongest Bragg peak is over half a perfect crystal's. Glassy ones have 0.15 to 0.4 of it, and some lie between.", "The hybrid's gaps of these glasses can miss those of real films by about 2 eV either way. Silica's is 9.9 eV against a measured 8.9 (Afanas'ev and Stesmans, 2000)."], "this_stack": {"electron_barrier_ev": 2.139, "hole_barrier_ev": 4.071, "r2scan_gap_at_one_k_point_ev": 0.027}, "mean_of_all_stacks": {"electron_barrier_ev": 1.732, "hole_barrier_ev": 4.478, "percent_with_a_gap": 80.0}, "partly_crystallised": false, "strongest_bragg_peak_of_the_cations": 0.152, "mean_atom_of_the_channel_faces": {"bonds_to_insulator_anions": 2.062, "bonds_to_insulator_cations": 0.0, "bonds_along_the_face": 0.125, "share_with_under_four_bonds": 0.0}, "largest_force_left_ev_angstrom": 0.116, "quench_ps": 14.1, "structure_from_learned_potential": {"lattice_angstrom": [[11.361, 0.0, 0.0], [0.0, 11.361, 0.0], [0.0, 0.0, 32.856]], "sites_fractional": [["Ge", 0.9833, 0.9928, 0.4434], ["Ge", 0.2734, 0.2622, 0.4214], ["Ge", 0.0088, 0.5041, 0.4252], ["Ge", 0.2886, 0.7913, 0.4341], ["Ge", 0.5075, 0.0047, 0.425], ["Ge", 0.7818, 0.3137, 0.4422], ["Ge", 0.4765, 0.4786, 0.4315], ["Ge", 0.788, 0.7659, 0.4561], ["Ge", 0.1329, 0.3797, 0.3836], ["Ge", 0.3863, 0.1265, 0.3813], ["Ge", 0.1278, 0.8917, 0.3945], ["Ge", 0.3807, 0.6343, 0.3909], ["Ge", 0.636, 0.3878, 0.3907], ["Ge", 0.8684, 0.1353, 0.3989], ["Ge", 0.6479, 0.8647, 0.3953], ["Ge", 0.8781, 0.6489, 0.3909], ["Ge", 0.9978, 0.2474, 0.3482], ["Ge", 0.2502, 0.0019, 0.3454], ["Ge", 0.0101, 0.7601, 0.3474], ["Ge", 0.2576, 0.5097, 0.3451], ["Ge", 0.5136, 0.2595, 0.3451], ["Ge", 0.7547, 0.0035, 0.35], ["Ge", 0.5109, 0.755, 0.3482], ["Ge", 0.7591, 0.5129, 0.3469], ["Ge", 0.125, 0.125, 0.3026], ["Ge", 0.375, 0.375, 0.3026], ["Ge", 0.125, 0.625, 0.3026], ["Ge", 0.375, 0.875, 0.3026], ["Ge", 0.625, 0.125, 0.3026], ["Ge", 0.875, 0.375, 0.3026], ["Ge", 0.625, 0.625, 0.3026], ["Ge", 0.875, 0.875, 0.3026], ["Ge", 0.0, 0.0, 0.2593], ["Ge", 0.25, 0.25, 0.2593], ["Ge", 0.0, 0.5, 0.2593], ["Ge", 0.25, 0.75, 0.2593], ["Ge", 0.5, 0.0, 0.2593], ["Ge", 0.75, 0.25, 0.2593], ["Ge", 0.5, 0.5, 0.2593], ["Ge", 0.75, 0.75, 0.2593], ["Ge", 0.125, 0.375, 0.2161], ["Ge", 0.375, 0.125, 0.2161], ["Ge", 0.125, 0.875, 0.2161], ["Ge", 0.375, 0.625, 0.2161], ["Ge", 0.625, 0.375, 0.2161], ["Ge", 0.875, 0.125, 0.2161], ["Ge", 0.625, 0.875, 0.2161], ["Ge", 0.875, 0.625, 0.2161], ["Ge", 0.0, 0.25, 0.1729], ["Ge", 0.25, 0.0, 0.1729], ["Ge", 0.0, 0.75, 0.1729], ["Ge", 0.25, 0.5, 0.1729], ["Ge", 0.5, 0.25, 0.1729], ["Ge", 0.75, 0.0, 0.1729], ["Ge", 0.5, 0.75, 0.1729], ["Ge", 0.75, 0.5, 0.1729], ["Ge", 0.125, 0.125, 0.1297], ["Ge", 0.375, 0.375, 0.1297], ["Ge", 0.125, 0.625, 0.1297], ["Ge", 0.375, 0.875, 0.1297], ["Ge", 0.625, 0.125, 0.1297], ["Ge", 0.875, 0.375, 0.1297], ["Ge", 0.625, 0.625, 0.1297], ["Ge", 0.875, 0.875, 0.1297], ["Ge", 0.9967, 0.0058, 0.0853], ["Ge", 0.2407, 0.2548, 0.0849], ["Ge", 0.9975, 0.5051, 0.0846], ["Ge", 0.2476, 0.746, 0.0878], ["Ge", 0.4985, 0.0069, 0.0881], ["Ge", 0.7439, 0.2528, 0.0852], ["Ge", 0.5007, 0.5005, 0.0859], ["Ge", 0.7479, 0.7479, 0.0862], ["Ge", 0.1225, 0.3876, 0.0389], ["Ge", 0.3632, 0.1188, 0.0444], ["Ge", 0.1177, 0.868, 0.046], ["Ge", 0.3637, 0.616, 0.0438], ["Ge", 0.5998, 0.357, 0.0416], ["Ge", 0.8681, 0.1288, 0.0411], ["Ge", 0.6171, 0.8754, 0.0473], ["Ge", 0.8615, 0.6196, 0.0405], ["Ge", 0.9699, 0.2796, 0.9983], ["Ge", 0.2882, 0.9358, 0.0071], ["Ge", 0.9685, 0.7724, 0.0008], ["Ge", 0.2563, 0.4985, 0.9845], ["Ge", 0.4085, 0.2637, 0.9911], ["Ge", 0.7544, 0.9783, 0.0019], ["Ge", 0.4554, 0.7863, 0.0098], ["Ge", 0.7438, 0.4702, 0.0004], ["O", 0.3406, 0.475, 0.8681], ["Ta", 0.9423, 0.0423, 0.6319], ["Ta", 0.1056, 0.4619, 0.521], ["O", 0.0939, 0.5387, 0.4701], ["O", 0.8078, 0.8192, 0.7], ["Ta", 0.1793, 0.2653, 0.9258], ["Ge", 0.935, 0.5742, 0.6672], ["Ge", 0.7275, 0.7367, 0.7347], ["O", 0.6673, 0.8237, 0.7732], ["O", 0.4827, 0.0014, 0.5221], ["O", 0.9475, 0.0664, 0.7546], ["O", 0.3241, 0.6424, 0.8027], ["O", 0.3983, 0.4292, 0.774], ["O", 0.3767, 0.3616, 0.4427], ["O", 0.3955, 0.42, 0.9856], ["Ta", 0.7414, 0.7914, 0.6441], ["O", 0.2279, 0.1606, 0.6304], ["Ge", 0.8334, 0.1295, 0.7264], ["Ta", 0.789, 0.3827, 0.8449], ["O", 0.3802, 0.0396, 0.6929], ["O", 0.1961, 0.0583, 0.7432], ["O", 0.4412, 0.6169, 0.7187], ["Ge", 0.1367, 0.1626, 0.5041], ["O", 0.6847, 0.0226, 0.9563], ["Ta", 0.3934, 0.8592, 0.5163], ["Ge", 0.3029, 0.9801, 0.9132], ["O", 0.3426, 0.2515, 0.9055], ["O", 0.678, 0.7717, 0.5903], ["O", 0.4812, 0.4646, 0.5639], ["Ge", 0.5135, 0.3347, 0.7868], ["O", 0.646, 0.6781, 0.6893], ["O", 0.8261, 0.6165, 0.4709], ["Ge", 0.8347, 0.1238, 0.8522], ["O", 0.1092, 0.8693, 0.8878], ["O", 0.8634, 0.4787, 0.7], ["Ta", 0.0425, 0.3512, 0.8258], ["O", 0.684, 0.547, 0.9579], ["O", 0.7694, 0.0051, 0.8271], ["O", 0.9048, 0.8685, 0.4626], ["O", 0.1044, 0.2576, 0.7823], ["O", 0.8581, 0.3783, 0.9809], ["Ge", 0.5427, 0.3902, 0.6047], ["Ge", 0.2472, 0.5627, 0.8403], ["Ta", 0.778, 0.4376, 0.7467], ["O", 0.5143, 0.6274, 0.8966], ["O", 0.1352, 0.4857, 0.8158], ["O", 0.0157, 0.6753, 0.6964], ["O", 0.5299, 0.7791, 0.9621], ["O", 0.0353, 0.7287, 0.9544], ["O", 0.6193, 0.4394, 0.7218], ["O", 0.8061, 0.2759, 0.7377], ["Ge", 0.5055, 0.9934, 0.8557], ["O", 0.4946, 0.7439, 0.5361], ["O", 0.2203, 0.6467, 0.6474], ["O", 0.8523, 0.1185, 0.6744], ["O", 0.8753, 0.1555, 0.5931], ["O", 0.573, 0.1025, 0.8857], ["O", 0.453, 0.2682, 0.6162], ["O", 0.6908, 0.1567, 0.5303], ["Ge", 0.1691, 0.6762, 0.6969], ["O", 0.5345, 0.499, 0.6429], ["Ta", 0.2398, 0.0223, 0.5925], ["O", 0.0969, 0.0292, 0.8211], ["O", 0.8821, 0.4329, 0.7953], ["Ge", 0.1635, 0.5289, 0.6189], ["O", 0.1831, 0.423, 0.9429], ["O", 0.2622, 0.4134, 0.6211], ["O", 0.0305, 0.0569, 0.4903], ["O", 0.9216, 0.3832, 0.442], ["Ta", 0.2114, 0.9696, 0.6923], ["O", 0.4032, 0.9063, 0.453], ["O", 0.4942, 0.2072, 0.7581], ["O", 0.8526, 0.9066, 0.6267], ["O", 0.8646, 0.8794, 0.9843], ["O", 0.1722, 0.6424, 0.8779], ["O", 0.6525, 0.078, 0.6067], ["Ta", 0.5351, 0.0348, 0.6422], ["Ta", 0.1732, 0.7438, 0.9224], ["O", 0.2637, 0.2154, 0.9757], ["O", 0.3453, 0.2907, 0.6927], ["O", 0.2812, 0.7599, 0.4867], ["Ge", 0.3468, 0.5639, 0.7565], ["O", 0.7, 0.574, 0.5428], ["O", 0.0299, 0.4828, 0.6402], ["O", 0.2108, 0.5666, 0.7317], ["O", 0.7616, 0.6081, 0.7593], ["O", 0.1389, 0.5579, 0.5678], ["O", 0.7366, 0.3774, 0.4902], ["O", 0.1776, 0.0814, 0.9057], ["Ge", 0.426, 0.4085, 0.5178], ["O", 0.0327, 0.2281, 0.9529], ["O", 0.474, 0.2789, 0.8342], ["O", 0.7458, 0.24, 0.8722], ["O", 0.5007, 0.5059, 0.4839], ["O", 0.2251, 0.1173, 0.5439], ["O", 0.707, 0.0514, 0.7414], ["O", 0.2863, 0.8893, 0.5563], ["Ge", 0.4879, 0.7701, 0.9113], ["O", 0.6842, 0.3302, 0.5967], ["O", 0.2264, 0.1697, 0.4611], ["O", 0.8345, 0.6507, 0.6375], ["Ge", 0.4391, 0.1784, 0.7103], ["O", 0.6995, 0.8022, 0.4998], ["O", 0.9336, 0.4105, 0.869], ["Ge", 0.6144, 0.5202, 0.9116], ["O", 0.2419, 0.9161, 0.6393], ["Ge", 0.5508, 0.1359, 0.5089], ["O", 0.577, 0.1133, 0.4567], ["O", 0.2734, 0.4272, 0.5175], ["Ge", 0.7298, 0.1886, 0.5809], ["O", 0.1268, 0.2861, 0.8687], ["Ge", 0.6488, 0.7191, 0.5415], ["Ge", 0.3144, 0.2823, 0.6398], ["O", 0.3539, 0.005, 0.8628], ["Ge", 0.5577, 0.0909, 0.938], ["O", 0.2588, 0.6398, 0.9594], ["Ge", 0.5572, 0.5493, 0.6919], ["O", 0.5647, 0.159, 0.6799], ["O", 0.9071, 0.226, 0.8213], ["O", 0.2093, 0.8165, 0.7146], ["O", 0.6011, 0.8908, 0.6572], ["O", 0.0586, 0.0139, 0.6756], ["Ge", 0.072, 0.0112, 0.8725], ["O", 0.5401, 0.2186, 0.9663], ["O", 0.2208, 0.9127, 0.9569], ["O", 0.5365, 0.0038, 0.8045], ["O", 0.6617, 0.382, 0.7964], ["O", 0.3372, 0.8099, 0.9055], ["O", 0.5402, 0.3877, 0.9093], ["Ge", 0.6772, 0.9736, 0.7852], ["O", 0.5619, 0.8627, 0.878], ["O", 0.4237, 0.0123, 0.9465], ["Ge", 0.8019, 0.509, 0.5092], ["O", 0.9375, 0.4838, 0.5319], ["O", 0.0698, 0.0118, 0.5959], ["O", 0.4116, 0.0297, 0.6059], ["O", 0.9314, 0.0578, 0.8872], ["O", 0.7164, 0.508, 0.8719], ["Ge", 0.0842, 0.1066, 0.7747], ["O", 0.0731, 0.2976, 0.5172], ["O", 0.4611, 0.2568, 0.5186], ["Ge", 0.4234, 0.3495, 0.8773]]}, "structure_after_r2scan": {"lattice_angstrom": [[11.361, 0.0, 0.0], [0.0, 11.361, 0.0], [0.0, 0.0, 32.856]], "sites_fractional": [["Ge", 0.9773, 0.9814, 0.4399], ["Ge", 0.2714, 0.2556, 0.4203], ["Ge", 0.0045, 0.4964, 0.4225], ["Ge", 0.2836, 0.7854, 0.4328], ["Ge", 0.5003, 0.9991, 0.4248], ["Ge", 0.7781, 0.3047, 0.4377], ["Ge", 0.4742, 0.4727, 0.4304], ["Ge", 0.7787, 0.7547, 0.4509], ["Ge", 0.1316, 0.3734, 0.3823], ["Ge", 0.384, 0.1225, 0.3801], ["Ge", 0.1268, 0.8874, 0.3936], ["Ge", 0.3776, 0.6296, 0.391], ["Ge", 0.6323, 0.3849, 0.3895], ["Ge", 0.8661, 0.1271, 0.3977], ["Ge", 0.6411, 0.8623, 0.3946], ["Ge", 0.8786, 0.6423, 0.3887], ["Ge", 0.9944, 0.2432, 0.3475], ["Ge", 0.248, 0.9987, 0.3445], ["Ge", 0.0089, 0.7584, 0.3464], ["Ge", 0.2551, 0.5066, 0.3447], ["Ge", 0.5115, 0.2572, 0.3445], ["Ge", 0.7507, 0.9999, 0.3492], ["Ge", 0.5071, 0.7515, 0.3478], ["Ge", 0.7564, 0.5096, 0.3462], ["Ge", 0.125, 0.125, 0.3026], ["Ge", 0.375, 0.375, 0.3026], ["Ge", 0.125, 0.625, 0.3026], ["Ge", 0.375, 0.875, 0.3026], ["Ge", 0.625, 0.125, 0.3026], ["Ge", 0.875, 0.375, 0.3026], ["Ge", 0.625, 0.625, 0.3026], ["Ge", 0.875, 0.875, 0.3026], ["Ge", 0.0, 0.0, 0.2593], ["Ge", 0.25, 0.25, 0.2593], ["Ge", 0.0, 0.5, 0.2593], ["Ge", 0.25, 0.75, 0.2593], ["Ge", 0.5, 0.0, 0.2593], ["Ge", 0.75, 0.25, 0.2593], ["Ge", 0.5, 0.5, 0.2593], ["Ge", 0.75, 0.75, 0.2593], ["Ge", 0.125, 0.375, 0.2161], ["Ge", 0.375, 0.125, 0.2161], ["Ge", 0.125, 0.875, 0.2161], ["Ge", 0.375, 0.625, 0.2161], ["Ge", 0.625, 0.375, 0.2161], ["Ge", 0.875, 0.125, 0.2161], ["Ge", 0.625, 0.875, 0.2161], ["Ge", 0.875, 0.625, 0.2161], ["Ge", 0.0, 0.25, 0.1729], ["Ge", 0.25, 0.0, 0.1729], ["Ge", 0.0, 0.75, 0.1729], ["Ge", 0.25, 0.5, 0.1729], ["Ge", 0.5, 0.25, 0.1729], ["Ge", 0.75, 0.0, 0.1729], ["Ge", 0.5, 0.75, 0.1729], ["Ge", 0.75, 0.5, 0.1729], ["Ge", 0.125, 0.125, 0.1297], ["Ge", 0.375, 0.375, 0.1297], ["Ge", 0.125, 0.625, 0.1297], ["Ge", 0.375, 0.875, 0.1297], ["Ge", 0.625, 0.125, 0.1297], ["Ge", 0.875, 0.375, 0.1297], ["Ge", 0.625, 0.625, 0.1297], ["Ge", 0.875, 0.875, 0.1297], ["Ge", 0.9975, 0.0038, 0.0856], ["Ge", 0.2413, 0.2529, 0.0852], ["Ge", 0.9979, 0.5029, 0.0845], ["Ge", 0.2475, 0.7443, 0.0876], ["Ge", 0.5009, 0.0047, 0.0882], ["Ge", 0.7452, 0.2505, 0.0853], ["Ge", 0.4989, 0.5005, 0.0859], ["Ge", 0.7488, 0.7465, 0.0864], ["Ge", 0.1201, 0.3819, 0.0385], ["Ge", 0.3622, 0.114, 0.0454], ["Ge", 0.1161, 0.8659, 0.0456], ["Ge", 0.3624, 0.6135, 0.0429], ["Ge", 0.6018, 0.3571, 0.0424], ["Ge", 0.8665, 0.1228, 0.0409], ["Ge", 0.6181, 0.8724, 0.0468], ["Ge", 0.861, 0.6166, 0.0401], ["Ge", 0.9676, 0.2722, 0.9992], ["Ge", 0.2878, 0.9309, 0.0077], ["Ge", 0.968, 0.7687, 0.0012], ["Ge", 0.2551, 0.4876, 0.9871], ["Ge", 0.4026, 0.2477, 0.9898], ["Ge", 0.7551, 0.9727, 0.0011], ["Ge", 0.4555, 0.7828, 0.0108], ["Ge", 0.7455, 0.4652, 0.9998], ["O", 0.344, 0.47, 0.8623], ["Ta", 0.9298, 0.0279, 0.6308], ["Ta", 0.0974, 0.4494, 0.5172], ["O", 0.0899, 0.531, 0.4672], ["O", 0.8022, 0.809, 0.6965], ["Ta", 0.1729, 0.2554, 0.9262], ["Ge", 0.9176, 0.5482, 0.664], ["Ge", 0.7292, 0.7232, 0.7322], ["O", 0.6776, 0.8023, 0.774], ["O", 0.473, 0.993, 0.5217], ["O", 0.9405, 0.0474, 0.7536], ["O", 0.3072, 0.631, 0.7986], ["O", 0.3884, 0.4138, 0.7707], ["O", 0.379, 0.3516, 0.4407], ["O", 0.3909, 0.4031, 0.9858], ["Ta", 0.7314, 0.7765, 0.6415], ["O", 0.2158, 0.1597, 0.624], ["Ge", 0.8233, 0.1074, 0.7265], ["Ta", 0.7789, 0.3647, 0.8417], ["O", 0.3649, 0.0224, 0.6922], ["O", 0.1859, 0.0412, 0.743], ["O", 0.4313, 0.6055, 0.7173], ["Ge", 0.1303, 0.1492, 0.5007], ["O", 0.6854, 0.0134, 0.9548], ["Ta", 0.3846, 0.8505, 0.516], ["Ge", 0.2988, 0.9671, 0.9134], ["O", 0.3329, 0.2442, 0.9028], ["O", 0.6715, 0.7585, 0.587], ["O", 0.4685, 0.4568, 0.5628], ["Ge", 0.5019, 0.3202, 0.7859], ["O", 0.6371, 0.6692, 0.6887], ["O", 0.8061, 0.5993, 0.4644], ["Ge", 0.8299, 0.1086, 0.8529], ["O", 0.1103, 0.857, 0.8874], ["O", 0.8469, 0.4438, 0.6932], ["Ta", 0.0355, 0.3365, 0.8251], ["O", 0.6893, 0.5351, 0.955], ["O", 0.7683, 0.9879, 0.8277], ["O", 0.8986, 0.8559, 0.457], ["O", 0.0958, 0.2414, 0.7812], ["O", 0.8563, 0.3697, 0.9808], ["Ge", 0.5334, 0.3856, 0.6037], ["Ge", 0.2378, 0.5529, 0.8386], ["Ta", 0.7685, 0.417, 0.7433], ["O", 0.5154, 0.6173, 0.8956], ["O", 0.1278, 0.471, 0.8145], ["O", 0.9961, 0.6429, 0.6964], ["O", 0.5284, 0.7643, 0.963], ["O", 0.0347, 0.7196, 0.955], ["O", 0.6079, 0.4263, 0.7194], ["O", 0.7948, 0.2545, 0.7353], ["Ge", 0.5009, 0.9774, 0.8564], ["O", 0.4892, 0.734, 0.5325], ["O", 0.1928, 0.6407, 0.6441], ["O", 0.8369, 0.0934, 0.6743], ["O", 0.8627, 0.1454, 0.5935], ["O", 0.5691, 0.0897, 0.8846], ["O", 0.4457, 0.2642, 0.6167], ["O", 0.6807, 0.1447, 0.5312], ["Ge", 0.1489, 0.6555, 0.6952], ["O", 0.5322, 0.4981, 0.6404], ["Ta", 0.2289, 0.0132, 0.5916], ["O", 0.0878, 0.012, 0.8208], ["O", 0.8716, 0.4129, 0.7915], ["Ge", 0.1493, 0.5163, 0.6166], ["O", 0.1821, 0.4105, 0.9436], ["O", 0.2575, 0.4119, 0.6247], ["O", 0.0234, 0.0452, 0.4866], ["O", 0.917, 0.3753, 0.4381], ["Ta", 0.1964, 0.9507, 0.6926], ["O", 0.3963, 0.8999, 0.4519], ["O", 0.4751, 0.1897, 0.759], ["O", 0.8439, 0.8905, 0.6235], ["O", 0.865, 0.8741, 0.9831], ["O", 0.1668, 0.6308, 0.877], ["O", 0.6389, 0.0722, 0.6082], ["Ta", 0.5225, 0.02, 0.6427], ["Ta", 0.1725, 0.7301, 0.923], ["O", 0.2603, 0.1959, 0.973], ["O", 0.3302, 0.2711, 0.692], ["O", 0.2712, 0.7558, 0.4853], ["Ge", 0.3348, 0.5484, 0.754], ["O", 0.6927, 0.5619, 0.5392], ["O", 0.0135, 0.4649, 0.6342], ["O", 0.2026, 0.5432, 0.7265], ["O", 0.7682, 0.5897, 0.7526], ["O", 0.1322, 0.5394, 0.5649], ["O", 0.7293, 0.3625, 0.4861], ["O", 0.1747, 0.0704, 0.905], ["Ge", 0.4187, 0.3999, 0.5161], ["O", 0.0268, 0.218, 0.9531], ["O", 0.473, 0.2707, 0.8345], ["O", 0.7399, 0.2251, 0.8714], ["O", 0.4969, 0.4969, 0.4831], ["O", 0.2147, 0.0978, 0.5404], ["O", 0.6977, 0.0316, 0.7428], ["O", 0.2805, 0.8766, 0.5572], ["Ge", 0.4858, 0.7573, 0.9125], ["O", 0.6741, 0.3239, 0.5948], ["O", 0.2262, 0.1596, 0.4592], ["O", 0.8204, 0.6331, 0.6355], ["Ge", 0.4229, 0.1598, 0.711], ["O", 0.6964, 0.7909, 0.4966], ["O", 0.9227, 0.3998, 0.8654], ["Ge", 0.6115, 0.5072, 0.9107], ["O", 0.2306, 0.9082, 0.6388], ["Ge", 0.5416, 0.1272, 0.509], ["O", 0.5691, 0.1067, 0.4568], ["O", 0.2662, 0.4154, 0.5132], ["Ge", 0.7174, 0.18, 0.5817], ["O", 0.1163, 0.2735, 0.8683], ["Ge", 0.6432, 0.7078, 0.5378], ["Ge", 0.3052, 0.2743, 0.639], ["O", 0.3494, 0.9893, 0.8627], ["Ge", 0.5565, 0.0792, 0.9372], ["O", 0.2574, 0.6245, 0.9579], ["Ge", 0.5487, 0.5403, 0.6909], ["O", 0.5507, 0.1414, 0.6814], ["O", 0.899, 0.2092, 0.82], ["O", 0.1872, 0.7956, 0.713], ["O", 0.5907, 0.8743, 0.6541], ["O", 0.048, 0.0017, 0.6744], ["Ge", 0.0693, 0.9977, 0.8729], ["O", 0.5359, 0.2077, 0.9648], ["O", 0.2196, 0.9011, 0.9572], ["O", 0.5328, 0.9792, 0.8049], ["O", 0.6524, 0.3639, 0.7923], ["O", 0.3354, 0.7957, 0.9057], ["O", 0.5302, 0.3788, 0.9104], ["Ge", 0.675, 0.9519, 0.787], ["O", 0.5601, 0.8498, 0.8791], ["O", 0.4228, 0.9999, 0.9453], ["Ge", 0.7913, 0.4963, 0.5046], ["O", 0.9291, 0.4739, 0.5263], ["O", 0.0593, 0.0006, 0.5951], ["O", 0.4006, 0.023, 0.6059], ["O", 0.9289, 0.0459, 0.8874], ["O", 0.7029, 0.4884, 0.868], ["Ge", 0.0748, 0.0905, 0.7751], ["O", 0.0667, 0.2851, 0.5129], ["O", 0.4522, 0.2479, 0.5187], ["Ge", 0.417, 0.3426, 0.8769]]}, "definitions": "The barrier for holes is the channel's valence edge less the insulator's, and that for electrons is the insulator's conduction edge less the channel's. By our own rule, the glass's valence edge passes over one filled level for every 20 anions, which in oxides usually puts it 0.2 to 0.7 eV under the highest, and with nitrogen can put it further. Its conduction edge passes over up to as many empty levels that are spread over fewer than ten atoms.", "run_times": ["r²SCAN and HSE06 on the channel's crystal in our DFT code (8 atoms): 44 s on 16 vCPUs (Intel Xeon).", "melt, quench and vibrations of the glass with PET-MAD, 6 runs (107 atoms): 1,189 to 2,142 s each on 4 vCPUs (AMD EPYC, Intel Xeon).", "r²SCAN relaxation of the glass in our DFT code, 6 runs (107 atoms): 182 to 937 s each on 16 vCPUs (AMD EPYC, Intel Xeon).", "levels of the glass in our DFT code, once with HSE06 and twice with dielectric-dependent PBE0, 6 runs (107 atoms): 372 to 772 s each on 16 vCPUs (AMD EPYC, Intel Xeon).", "melt and quench of the insulator on the channel with PET-MAD, 10 runs (230 atoms): 1,084 to 1,915 s each on 16 vCPUs (AMD EPYC).", "r²SCAN relaxation of the stack in our DFT code, 10 runs (230 atoms): 247 to 568 s each on 16 vCPUs (Intel Xeon)."]}